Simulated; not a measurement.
{"formula": "Mg2SiSe4", "space_group": "Pnma", "property": "point defect", "of": {"defect": "Si on Mg's site", "site": ["Mg", "4a", 0, 0, 0]}, "method": {"name": "HSE06 supercell at one k-point, with the atoms held where r²SCAN left them after a search in PBEsol, and corrected for its size", "program": "VASP 6.6.1, with our DFT code for the band gap and the permittivities, and pydefect 0.10.1 for the correction", "known_error": "This sort of defect wasn't checked systematically, but donors' levels deeper than 0.1 eV were 0.3 eV from measured ones on average, and anion vacancies' 0.5 eV."}, "notes": ["Only the nearest neighbours are listed, so longer bonds may be left out.", "The remaining notes are on the crystal's structure and ground state.", "The gap in r²SCAN is typically 20 to 30% too narrow, by our tests."], "caution": "Some of these results are doubtful; see the notes after them.", "structure": {"cell": {"a": 13.405, "b": 7.831, "c": 6.254}, "sites": [["Mg", "4a", 0, 0, 0], ["Mg", "4c", 0.2318, 0.25, 0.4939], ["Si", "4c", 0.4111, 0.25, 0.9045], ["Se", "4c", 0.0677, 0.25, 0.7431], ["Se", "4c", 0.4076, 0.25, 0.2646], ["Se", "8d", 0.1673, 0.5212, 0.2491]], "relaxed_in": "r²SCAN", "starting_structure": "a calculated one from the Materials Project"}, "values": {"host_band_gap_eV": 3.07, "stable_charges": [2, 1, 0], "transition_levels": [{"charges": "+2/+1", "above_valence_band_eV": 0.98, "below_conduction_band_eV": 2.08}, {"charges": "+1/0", "above_valence_band_eV": 1.23, "below_conduction_band_eV": 1.84}]}, "ground_state": {"method": "r²SCAN", "program": "our DFT code", "energy_above_hull_meV_per_atom": 0, "magnetic_order": "none"}, "notes_on_the_results": {"notes": ["Charges from +2 to −2 were calculated, in a supercell of 56 atoms whose images lie 10.0 Å apart. There, at one mean-value k-point, away from Γ, VASP relaxed 18 defect structures with PBEsol, and then, with r²SCAN, the best at each charge that the defect held. A relaxation stops, often at its first step in the second functional, once it is predicted to gain under 4 meV more in the first or 8 meV in the second, and that gain is counted. One that runs out of steps may have up to 50 meV left. The size correction (after Kumagai and Oba) uses a static permittivity of 9.4 to 10.7 by axis. Of two sites it is on the one that is lowest at a charge of +2, by 0.36 eV in PBEsol. Its other charges were started only there, and on another site its levels may differ.", "VASP then ran HSE06 on five of the defect's structures and on the perfect cell, with the atoms held. Those are the states that were stable in r²SCAN or might become so, and the hybrid hasn't tested any other charge. The valence-band top is the perfect cell's highest level, moved by r²SCAN's step from its k-point to the true top, and the gap of 3.1 eV is HSE06's by our DFT code.", "As the Fermi level rises through the gap, the defect's charge goes from +2 to +1, then 0. (+2/+1) lies 0.98 eV above the valence-band top and 2.08 eV below the conduction-band bottom. (+1/0) lies 1.23 eV above the valence-band top and 1.84 eV below the conduction-band bottom. No negative state was found to be stable in the gap (though the crossing (0/−1) lies only 0.30 eV inside the conduction band).", "Counting from the valence-band top, the study from r²SCAN's energies, in the same gap, has (+2/+1) at 0.95 eV; (+1/0) at 1.30 eV.", "At a charge of +2, it has 6 Se at 2.51 to 2.60 Å, where Mg had 6 Se at 2.69 to 2.74 Å. At a charge of +1, with one unpaired electron and 35% of the atoms' spin on one Si, it has 6 Se at 2.60 to 2.66 Å, where Mg had 6 Se at 2.69 to 2.74 Å. At a charge of 0, it has 6 Se at 2.73 to 2.77 Å, where Mg had 6 Se at 2.69 to 2.74 Å.", "HSE06 often makes so wide a gap too narrow, by a few tenths of an eV or, in the widest, by over 2 eV, so levels may lie further from one edge or both than is given, and one just inside the true gap may be missed."]}, "run_times": {"this_property": ["Our DFT code, r²SCAN single point (28 atoms, 18 k-points): 23 s on 4 vCPUs (AMD EPYC).", "Our DFT code, HSE06 single point (28 atoms, 18 k-points): 1.9 min on 32 vCPUs (AMD EPYC).", "Our DFT code, r²SCAN single point with band energies (28 atoms, 32 k-points, bands at 4 k-points): 14 s on 16 vCPUs (AMD EPYC).", "Our DFT code, r²SCAN DFPT Γ-point phonons, permittivity and Born charges with their ground state (28 atoms, 24 k-points, further k-points of its own for the field's response): 3.7 min on 16 vCPUs (AMD EPYC).", "pydefect, finite-size charge corrections, 21 runs: 2 to 3 s each on 4 vCPUs, summing to 50 s.", "Its runs, timed or not, include those on the perfect crystal, and the semilocal search for the defect's structures."]}}